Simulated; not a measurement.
{"material": "amorphous Fe₄₂Co₃₄B₂₄", "nominal_atomic_percent": {"B": 24.0, "Co": 34.0, "Fe": 42.0}, "how_its_cells_were_made": "The learned potential PET-OMat-S 1.0 cooled 4 melts of about 100 atoms (starting temperature 2700 to 2800 K) at 74 to 76 K/ps, with its pressure corrected to DFT's, to 45% of their starting temperature, and then to 300 K in a few ps. VASP, in r²SCAN at one k-point, with collinear spin from a ferromagnetic start, then relaxed each glass's atoms and volume at 0 K. So fast a quench leaves more disorder than a real glass has, and the composition may really crystallise or unmix.", "cell": "Number 2 of 4. One cell's values scatter about the glass's.", "atoms_in_the_cell": {"B": 24, "Co": 34, "Fe": 42}, "structure": {"method": "A learned potential's quench, relaxed in r²SCAN by VASP.", "cubic_cell_side_angstrom": 9.984, "positions_angstrom": {"B": [[5.9, 4.31, 9.52], [2.81, 8.82, 3.96], [8.78, 7.6, 8.58], [8.68, 9.11, 9.6], [4.79, 2.75, 7.65], [5.62, 3.52, 6.33], [6.17, 8.89, 1.71], [9.71, 8.88, 5.82], [7.39, 9.68, 2.7], [9.97, 7.94, 2.87], [7.34, 7.2, 5.13], [1.16, 2.73, 9.98], [3.43, 6.05, 6.4], [8.01, 4.31, 4.55], [1.09, 4.17, 2.96], [7.78, 1.03, 6.89], [9.74, 2.88, 1.13], [5.73, 6.17, 9.55], [2.49, 4.82, 2.18], [8.6, 2.67, 4.08], [3.31, 8.38, 0.46], [6.22, 4.01, 4.74], [2.64, 0.06, 5.18], [4.38, 2.5, 2.72]], "Co": [[5.82, 1.27, 6.63], [1.18, 5.81, 6.27], [8.8, 7.23, 6.6], [0.95, 7.63, 4.7], [2.54, 5.43, 8.17], [4.6, 5.03, 5.09], [0.09, 5.81, 8.49], [4.05, 7.15, 3.95], [3.02, 6.7, 1.88], [5.02, 1.13, 8.95], [9.41, 3.53, 9.08], [0.33, 3.9, 4.97], [0.88, 9.84, 3.85], [9.49, 2.09, 7.15], [6.93, 5.36, 6.17], [6.53, 7.41, 7.94], [6.23, 8.29, 3.69], [1.37, 1.36, 8.51], [7.01, 9.81, 8.42], [7.04, 0.85, 4.38], [6.65, 3.12, 3.01], [9.8, 7.39, 0.44], [1.28, 9.9, 6.58], [2.79, 3.36, 3.87], [9.01, 6.09, 4.49], [8.14, 6.96, 2.35], [1.36, 4.77, 0.39], [0.52, 2.28, 3.25], [3.01, 8.06, 6.1], [1.68, 8.68, 1.92], [4.89, 2.4, 4.67], [4.98, 9.19, 7.33], [2.99, 9.28, 8.51], [5.19, 8.85, 9.85]], "Fe": [[7.57, 5.4, 8.66], [6.95, 0.55, 0.63], [6.58, 5.82, 3.71], [0.89, 9.33, 9.58], [3.23, 3.73, 6.39], [9.02, 4.56, 6.79], [2.31, 5.61, 4.26], [5.32, 7.22, 5.91], [5.54, 0.83, 2.55], [9.24, 0.93, 5.17], [1.03, 7.78, 7.58], [3.39, 1.21, 7.02], [8.6, 8.64, 4.14], [0.99, 1.04, 1.39], [1.98, 7.04, 9.78], [8.48, 1.5, 2.35], [7.13, 9.12, 6.06], [4.7, 9.74, 4.9], [3.23, 3.06, 9.02], [8.93, 5.26, 0.65], [3.96, 5.1, 0.3], [7.02, 2.98, 8.13], [5.33, 6.98, 1.66], [5.03, 5.0, 7.75], [8.96, 4.21, 2.69], [5.18, 2.72, 0.79], [6.59, 5.09, 1.31], [2.73, 2.91, 1.45], [4.06, 7.16, 8.35], [7.54, 2.77, 5.76], [3.27, 0.63, 0.54], [9.16, 9.35, 1.62], [1.24, 3.61, 7.63], [1.68, 1.95, 5.42], [7.56, 3.07, 0.55], [4.55, 4.62, 2.72], [9.12, 1.24, 9.67], [4.1, 8.95, 2.29], [2.93, 0.94, 3.22], [9.19, 9.66, 7.64], [0.69, 6.11, 2.41], [7.29, 7.62, 0.23]]}}, "density": {"method": "The volume that VASP's r²SCAN gave after the learned potential's quench.", "known_error": "Against 31 measured amorphous metals it was 3% high on average, and its root-mean-square error in a change was 9%.", "g_per_cm3": 7.69}}